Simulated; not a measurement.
{"formula": "FeCr2IrO8", "space_group": "Cmmm", "property": "magnetocrystalline anisotropy and orbital moments", "method": {"name": "r²SCAN with spin–orbit coupling, by second variation with a local stand-in for r²SCAN's exchange–correlation kernel in the spins' response", "program": "dft", "known_error": "On 20 ferromagnetic metals in our tests, given their measured structures and orders, it had the measured easy direction for 15 and the anisotropy constant within a factor of two for 10, but another order can reverse its sign."}, "notes": ["The finest k-mesh has 3,360 points, with 76 empty bands and a smearing of 0.1 eV.", "An element's sites are numbered as they come in the structure.", "The remaining notes are on the crystal's structure and ground state.", "The magnetic orders were compared without spin–orbit coupling, which is strong on Ir, and can change which is lowest.", "r²SCAN+U can choose the wrong magnetic order, or give one to a crystal that really has none."], "caution": "The crystal's structure or ground state is in some doubt; see the notes after the results.", "structure": {"cell": {"a": 6.337, "b": 6.371, "c": 5.968}, "sites": [["Fe", "2a", 0, 0, 0], ["Cr", "4l", 0, 0.5, 0.2448], ["Ir", "2d", 0, 0, 0.5], ["O", "4g", 0.3093, 0, 0], ["O", "4h", 0.3037, 0, 0.5], ["O", "8n", 0, 0.2035, 0.2582]], "relaxed_in": "r²SCAN+U (U = 2.5 eV on Fe and 1 eV on Cr)", "starting_structure": "a calculated one from the Alexandria database"}, "values": {"anisotropy_constant_MJ_per_m3": null}, "ground_state": {"method": "r²SCAN+U", "program": "dft", "energy_above_hull_meV_per_atom": 40, "magnetic_order": "ferrimagnetic"}, "notes_on_the_results": {"notes": ["None of the figures below is given as a value, since it is an oxide or a halide that comes out as a metal, which is often false and then spoils the anisotropy.", "Spin–orbit coupling is added to the collinear state by second variation. In r²SCAN the spin moments within atomic spheres are Fe −1.39, Cr 1.89, Ir −0.54, O1 −0.12, O2 −0.11, O3 −0.12 μB. This calculation leaves out the U, so its moments and gap differ from the ground state's. The net spin moment gives μ₀M = 0.13 T. The magnetic atoms are taken to be those of Fe and Cr.", "The easiest direction comes out as b. Spins along c cost 3.83 meV per magnetic atom more, and along a, the hardest, 13.14. The barrier between the first two is K = 15.30 MJ/m³, to within about 1.66 from the k-points and their smearing.", "Orbital moments within atomic spheres, in second variation, with the spins along b and then along c, and positive where parallel to the atom's spin: Fe −0.026 and 0.033; Cr −0.019 and −0.040; Ir 0.087 and −0.013; O1 0.002 and 0.006; O2 0.006 and 0.015; O3 0.014 and 0.008 μB.", "In the calculated order, spins are parallel out to 3.05 Å, and opposed in all of the Cr–Fe pairs at 3.49 Å and in all at 3.50 Å. The real crystal's pattern can be another.", "The remaining notes are on the crystal's structure and ground state.", "The crystal comes out as a metal with its U, which suits insulators: a U favours moments, and an order of charges or orbitals that would open a gap can be missed."]}, "run_times": {"this_property": ["r²SCAN single point with force-theorem magnetic anisotropy, 2 runs (12 atoms, 420 k-points, spin-polarised): 40 s and 75 s (3,360-point k-mesh for the non-self-consistent bands) on 16 vCPUs (AMD EPYC).", "pymatgen, Ewald sums of magnetic dipoles: 2 s on 4 vCPUs (AMD EPYC).", "Together these used 31 vCPU-minutes."]}}